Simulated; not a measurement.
{"formula": "Cs2RbHg2F7", "space_group": "I4/mmm", "property": "orbital make-up of the electronic states", "method": {"name": "r²SCAN, with Löwdin's projections of the states", "program": "our DFT code", "known_error": "In our tests on 61 crystals, our DFT code and VASP agreed within 0.05 eV on a centre and 1 point on a share nine times in ten, but another choice of orbitals often changes a share by 10 to 60% of itself, and typically moves a centre by 0.1 eV, or by 0.3 for an early metal's d and 0.7 for a metal's p."}, "notes": ["Our DFT code projects the states on free atoms' orbitals, made orthogonal by Löwdin's method, and our own script averages over energy, so counts and shares are approximate.", "A shell's centre is the mean energy of the middle 80% of its filled states, over all its element's atoms, and its marks are the means around their 10% and 90% points. Its count includes its share of the bonds, so a formally empty shell has one too.", "What a shell has below the lowest energy that is counted, as in the 2s bands of N, O and F, is left out, so its count can be short.", "The shares of the highest filled and the lowest empty state are means over any states that are degenerate with them. Those within 0.3 eV can differ, since a flatter band nearby can outweigh that state.", "The empty d shell of Cs isn't projected on, so the other atoms' shares take in part of that weight.", "These states are calculated without spin–orbit coupling, which would split Cs 5p, Hg 5d and Rb 4p.", "The remaining notes are on the crystal's structure and ground state.", "The gap of a halide in r²SCAN is typically 25 to 35% too narrow, by our tests.", "With spin–orbit coupling a gap in r²SCAN is usually too narrow, so it needn't be nearer the real one than the gap without."], "caution": "Some of these results are doubtful; see the notes after them.", "values": {"filled_shells": {"Cs 5p": {"electrons_per_atom": 5.9, "centre_eV": -6.52, "lower_mark_eV": -6.7, "upper_mark_eV": -5.5}, "Rb 4p": {"electrons_per_atom": 6.0, "centre_eV": -8.79, "lower_mark_eV": -8.8, "upper_mark_eV": -8.7}, "Hg 5d": {"electrons_per_atom": 9.9, "centre_eV": -4.33, "lower_mark_eV": -5.8, "upper_mark_eV": -1.5}, "F 2p": {"electrons_per_atom": 5.8, "centre_eV": -2.57, "lower_mark_eV": -5.1, "upper_mark_eV": -1.5}}, "shares_within_0.3_eV_of_the_valence_band_top_percent": {"F 2p": 63, "Hg 5d": 36, "the rest": 1}, "shares_within_0.3_eV_of_the_conduction_band_bottom_percent": {"F 2p": 11, "Hg 5d": 1, "the rest": 88}, "shares_of_the_highest_filled_state_percent": {"F 2p": 63, "Hg 5d": 37}, "shares_of_the_lowest_empty_state_percent": {"F 2p": 9, "Hg 5d": 1, "the rest": 90}}, "structure": {"cell": {"a": 4.594, "c": 23.45}, "sites": [["Cs", "4e", 0, 0, 0.1822], ["Rb", "2a", 0, 0, 0], ["Hg", "4e", 0, 0, 0.4037], ["F", "2b", 0, 0, 0.5], ["F", "4e", 0, 0, 0.3076], ["F", "8g", 0, 0.5, 0.0914]], "relaxed_in": "r²SCAN", "starting_structure": "a calculated one from the Alexandria database"}, "ground_state": {"method": "r²SCAN", "program": "our DFT code", "energy_above_hull_meV_per_atom": 7, "magnetic_order": "none"}, "notes_on_the_results": {"notes": ["Energies are from the valence-band top, and states are counted down to −12 eV, or −17 for Cs 5p, Rb 4p and Hg 5d. A shell may have gaps between its marks, so its centre is a mean and needn't be a level. Weight in a distant band can pull a mark far out, and the centre too.", "The highest energy at which Cs 5p holds most of the states is −6.29 eV, and the next band begins 0.10 eV above that. The highest energy at which Rb 4p holds most of the states is −8.69 eV, and the next band begins 1.75 eV above that.", "The rest of the states lies in shells that aren't named, such as most elements' outer s, or in no orbital, as between the atoms. At the conduction-band bottom it is so large that the named shells are a poor description. Most metals' empty p shells aren't projected on, so their neighbours' counts and shares take in part of that weight."]}, "run_times": {"this_property": ["Our DFT code, r²SCAN single point with density of states (12 atoms, 6×6×6 k-mesh, 12×12×12 k-mesh for the density of states): 24 s on 16 vCPUs (Intel Xeon)."]}}